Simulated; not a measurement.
{"formula": "Cd2SeS", "space_group": "I-42d", "property": "Seebeck coefficient against doping and temperature", "of": {"carriers": "holes"}, "method": {"name": "Boltzmann equation at a constant relaxation time, on r²SCAN's bands with spin–orbit coupling and without rVV10", "program": "The DFT code and BoltzTraP2 26.3.1", "known_error": "In our only tests with gaps over 1 eV in r²SCAN, on three oxides and TiCoSb, whose gaps reach 2.2 eV, it fell short of all 14 measured coefficients, typically by a third."}, "notes": ["BoltzTraP2 interpolated the bands from 129 k-points that symmetry leaves distinct, and misses further points near the edges by about 1 meV.", "Each mass is that of one parabolic band with as many holes and the same conductivity or Seebeck coefficient.", "The values without an axis are for grains of all orientations side by side.", "While one sign of carrier conducts, the coefficient depends on how the relaxation time changes with energy, and not on its length. The second set of values has scattering in proportion to the density of states, which in doped crystals missed measurements by more, nearly always falling short, and sometimes had the wrong sign.", "Doping only moves the Fermi level in the static crystal's bands, which is crude at 10²¹ per cm³. Phonon drag and polarons are left out, and whether the crystal can be so doped or so heated isn't calculated.", "The remaining notes are on the crystal's structure and ground state.", "The gap in r²SCAN+rVV10 is typically 20 to 30% too narrow, by our tests."], "caution": "Some of these results are doubtful; see the notes after them.", "structure": {"cell": {"a": 5.976, "c": 11.94}, "sites": [["Cd", "8d", 0.2646, 0.25, 0.125], ["Se", "4a", 0, 0, 0], ["S", "4b", 0, 0, 0.5]], "relaxed_in": "r²SCAN+rVV10", "starting_structure": "a calculated one from the Alexandria database"}, "values": {"net_doping_per_cm3": [1e+18, 1e+19, 1e+20, 1e+21], "seebeck_coefficient_microvolt_per_K": {"300 K": [527, 332, 159, 63], "600 K": [646, 449, 260, 116], "900 K": [714, 519, 325, 156]}, "seebeck_coefficient_with_scattering_by_density_of_states_microvolt_per_K": {"300 K": [434, 245, 97, 31], "600 K": [556, 360, 179, 62], "900 K": [543, 429, 240, 92]}, "seebeck_coefficient_by_axis_microvolt_per_K": {"a": {"300 K": [529, 334, 159, 63], "600 K": [647, 449, 260, 115], "900 K": [714, 518, 324, 154]}, "c": {"300 K": [522, 329, 160, 63], "600 K": [646, 448, 260, 117], "900 K": [716, 520, 327, 159]}}, "conductivity_over_relaxation_time_1e18_per_ohm_m_s": {"300 K": [0.032, 0.31, 3.0, 26], "600 K": [0.029, 0.29, 2.8, 26], "900 K": [0.027, 0.27, 2.7, 26]}, "conductivity_over_relaxation_time_by_axis_1e18_per_ohm_m_s": {"a": {"300 K": [0.031, 0.31, 3.0, 26], "600 K": [0.028, 0.28, 2.8, 26], "900 K": [0.027, 0.27, 2.7, 25]}, "c": {"300 K": [0.033, 0.32, 3.0, 27], "600 K": [0.029, 0.29, 2.9, 27], "900 K": [0.028, 0.28, 2.8, 26]}}, "undoped_seebeck_coefficient_microvolt_per_K": {"900 K": -500}, "undoped_seebeck_coefficient_with_scattering_by_density_of_states_microvolt_per_K": {"900 K": -676}, "undoped_seebeck_coefficient_by_axis_microvolt_per_K": {"a": {"900 K": -502}, "c": {"900 K": -496}}, "undoped_conductivity_over_relaxation_time_1e18_per_ohm_m_s": {"900 K": 0.0029}, "undoped_conductivity_over_relaxation_time_by_axis_1e18_per_ohm_m_s": {"a": {"900 K": 0.0029}, "c": {"900 K": 0.0029}}, "undoped_carriers_of_each_sign_per_cm3": {"900 K": 1.4e+16}, "fermi_level_below_the_valence_band_top_eV": {"300 K": [-0.08, -0.02, 0.06, 0.22], "600 K": [-0.24, -0.12, 0.01, 0.21], "900 K": [-0.42, -0.24, -0.06, 0.18]}, "conductivity_mass_in_electron_masses": {"300 K": [0.89, 0.9, 0.94, 1.1], "600 K": [0.98, 0.98, 1.0, 1.1], "900 K": [1.0, 1.0, 1.0, 1.1]}, "seebeck_mass_in_electron_masses": {"300 K": [1.3, 1.3, 1.4, 2.2], "600 K": [1.6, 1.6, 1.7, 2.2], "900 K": [1.9, 1.9, 1.9, 2.1]}, "highest_power_factor_over_relaxation_time_1e10_W_per_m_K2_s": {"300 K": 11, "600 K": 35, "900 K": 62}, "doping_at_that_power_factor_per_cm3": {"300 K": 1e+21, "600 K": 1e+21, "900 K": 1e+21}, "seebeck_coefficient_at_that_power_factor_microvolt_per_K": {"300 K": 63, "600 K": 116, "900 K": 156}, "with_a_coefficient_of_at_least_100_microvolt_per_K": {"highest_power_factor_over_relaxation_time_1e10_W_per_m_K2_s": {"300 K": 8.7}, "doping_at_that_power_factor_per_cm3": {"300 K": 3e+20}, "seebeck_coefficient_at_that_power_factor_microvolt_per_K": {"300 K": 101}}, "gap_of_these_bands_eV": 1.23}, "ground_state": {"method": "r²SCAN+rVV10", "program": "dft", "energy_above_hull_meV_per_atom": 4, "magnetic_order": "none"}, "notes_on_the_results": {"notes": ["The bands have a gap of 1.23 eV, against a gap of 1.29 eV without spin–orbit coupling.", "Within 0.3 eV of their top, the valence bands have maxima at Γ (one valley), at Γ (one valley, 0.02 eV lower) and at Γ (one valley, 0.22 eV lower).", "At 900 K and light doping, the undoped crystal's own electrons and holes shrink the second set's values, which then hang on the gap.", "The undoped values hang on the gap, and the coefficient above all on the assumption that electrons and holes have the same relaxation time. At 900 K they hold only for a perfect crystal, since a real one's defects can outnumber so few carriers. At 300 and 600 K the gap is too wide for the sums to give them.", "The highest power factor is sought among the dopings of 10¹⁷ to 10²¹ per cm³ that give the coefficient the carriers' own sign, and leave the Fermi level within 0.5 eV of the gap. At 300, 600 and 900 K it is still rising at one of those limits. At 300 K its coefficient is under 100 μV/K in size, so the carriers' own conduction of heat would leave a poor thermoelectric."]}, "run_times": {"this_property": ["r²SCAN single point, 2 runs (8 atoms): 10 s (75 k-points) and 15 s (200 k-points) on 4 vCPUs (AMD EPYC).", "r²SCAN single point with band energies, 2 runs (8 atoms, 75 k-points): 8 s (bands at 3 k-points) and 16 s (bands at 49 k-points) on 4 vCPUs (AMD EPYC).", "r²SCAN+SOC single point with band energies, 4 runs (8 atoms, 75 k-points): from 10 s (bands at 12 k-points) to 24 s (bands at 78 k-points) on 16 vCPUs (AMD EPYC), summing to 63 s.", "BoltzTraP2, band interpolation and Boltzmann transport (8 atoms, 14 bands, 129 irreducible k-points): 8 s on 4 vCPUs (AMD EPYC).", "BoltzTraP2, band interpolation and search for valleys (8 atoms, 14 bands, 129 irreducible k-points): 8 s on 4 vCPUs (AMD EPYC).", "Together these used 21 vCPU-minutes."]}}